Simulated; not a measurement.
{"formula": "RbCdRhCl6", "space_group": "P312", "property": "Bader charges", "method": {"name": "r²SCAN+rVV10, with Bader's analysis of the density", "program": "our DFT code", "known_error": "In our tests on over 100 crystals, our DFT code's and VASP's mean charges of an element differed by 0.01 e in the median, and by about 0.3 e at most, in perchlorates, where our DFT code's match a calculation with all the electrons."}, "notes": ["A Bader charge is not an oxidation state: in a salt it's usually smaller, and in an alloy it also counts how the atoms share the space.", "Our own script averages the atoms' charges, and gives any maximum of the density on a bond between two like atoms of a non-metal or metalloid to those atoms.", "The remaining notes are on the crystal's structure and ground state.", "In our tests on compounds of Rh, Ir, Pd, Pt or Au with oxygen or a halogen, the gap in r²SCAN+rVV10 was typically 30 to 50% narrower than HSE06's, which may itself be too wide."], "structure": {"cell": {"a": 6.466, "c": 7.169}, "sites": [["Rb", "1a", 0, 0, 0], ["Cd", "1d", "1/3", "2/3", 0.5], ["Rh", "1f", "2/3", "1/3", 0.5], ["Cl", "6l", 0.3787, 0.0325, 0.6916]], "relaxed_in": "r²SCAN+rVV10", "starting_structure": "a calculated one from the Alexandria database"}, "values": {"mean_charges_e": {"Rb": 0.89, "Cd": 1.21, "Rh": 1.04, "Cl": -0.52}, "mean_basin_volumes_Å3": {"Rb": 28.5, "Cd": 16.0, "Rh": 13.2, "Cl": 30.1}}, "ground_state": {"method": "r²SCAN+rVV10", "program": "our DFT code", "energy_above_hull_meV_per_atom": 37, "magnetic_order": "none"}, "notes_on_the_results": {"notes": ["The basins leave out 8% of the cell, where the density is under 0.001 electrons per bohr³."]}, "run_times": {"this_property": ["Our DFT code, r²SCAN+rVV10 single point with Bader charges (9 atoms, 192 k-points): 25 s on 4 vCPUs (AMD EPYC)."]}}